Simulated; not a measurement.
{"formula": "UPb", "space_group": "I4_1/amd", "property": "plasma frequency and Fermi velocity", "method": {"name": "r²SCAN", "program": "The DFT code and BoltzTraP2 26.3.1", "known_error": "In our tests on 28 metals, its plasma frequencies missed the measured ones by 13% in the median and were mostly too high, most of all in the magnets Fe and FeSn, at 1.7 and 2.6 times the measured."}, "notes": ["BoltzTraP2 interpolated the bands from 2017 irreducible k-points. The sums over the Fermi surface are at 300 K, without spin–orbit coupling, averaged over magnetic domains. The plasma frequency is Drude's, unscreened. All electrons are taken to have one mean free path λ, which isn't calculated. Correlations that make electrons heavier are left out.", "In reality an actinide's 5f bands are much changed by spin–orbit coupling and by correlation, which are left out, so these figures are only a rough guide wherever those bands reach the Fermi level.", "These are the figures of the magnetic order that is given, and can change much with that order.", "The remaining notes are on the crystal's structure and ground state.", "A real form can lie above another if it is made at high pressure or temperature. DFT can also misrank two forms, as r²SCAN puts rutile above anatase, and hcp Co above bcc.", "A partly filled 5f shell has several states in r²SCAN, and a calculation can end in one that is up to 0.1 eV per atom above the lowest, with another gap and another ranking of the magnetic orders. In our tests, r²SCAN's volumes for metals with moments on uranium ran from 4% too small to 7% too large.", "DFT can miss strong correlation in the 5f bands of uranium, so the real states at the Fermi level may be quite different.", "r²SCAN can give a metal moments that are too large, or that the real one lacks, and can choose the wrong order."], "caution": "The crystal's structure or ground state is in some doubt; see the notes after the results.", "structure": {"origin_choice": 2, "cell": {"a": 4.617, "c": 11.023}, "sites": [["U", "4a", 0, 0.75, 0.125], ["Pb", "4b", 0, 0.25, 0.375]], "relaxed_in": "r²SCAN", "starting_structure": "a measured one from the Crystallography Open Database"}, "values": {"plasma_frequency_eV": 2.86, "rms_fermi_velocity_1e5_m_per_s": 3.02, "resistivity_times_mean_free_path_1e-16_ohm_m2": 19.6, "lowest_plasma_frequency_eV": 2.71, "highest_plasma_frequency_eV": 3.15, "resistivity_times_mean_free_path_along_best_axis_1e-16_ohm_m2": 16.8, "resistivity_times_mean_free_path_along_worst_axis_1e-16_ohm_m2": 21.4}, "ground_state": {"method": "r²SCAN", "program": "dft", "energy_above_hull_meV_per_atom": 87, "magnetic_order": "antiferromagnetic"}, "notes_on_the_results": {"notes": ["The plasma frequency is 2.71 eV in the ab plane and 3.15 along c, with a root mean square of 2.86. On their own k-mesh, these sums have 1.01 states per eV and atom at the Fermi level.", "The resistivity times λ is 21.4 × 10⁻¹⁶ Ω m² in the ab plane and 16.8 along c, with a harmonic mean of 19.6.", "The remaining notes are on the crystal's structure and ground state.", "Its volume ends 7% larger than in the measured structure from which it began, which is beyond the usual error.", "The crystal lies 87 meV per atom above another structure of this formula, one built by analogy in space group P4/mmm.", "The ground state's moments on uranium are the spins alone, without the orbital moments that spin–orbit coupling brings. The real moments on uranium, and their order, may be quite different, and in many such metals they vanish.", "Relaxing the crystal in its magnetic order failed or led to another order, so its structure is not its own minimum."]}, "run_times": {"this_property": ["r²SCAN single point with band energies, 9 runs (8 atoms, 480 k-points, spin-polarised): from 2.2 min (bands at 104 k-points) to 3.8 min (bands at 672 k-points) on 16 vCPUs (AMD EPYC), summing to 25 min.", "BoltzTraP2, band interpolation and Boltzmann transport, 4 runs (8 atoms): from 4 s (14 bands, 104 irreducible k-points) to 21 s (16 bands, 2,017 irreducible k-points) on 4 vCPUs (AMD EPYC), summing to 35 s.", "Together these used 6.7 vCPU-hours."]}}